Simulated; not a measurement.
{"formula": "Bi2S3", "space_group": "R-3c", "property": "large polarons", "method": {"name": "r²SCAN+rVV10, by Fröhlich's model and Feynman's solution of it, from the band masses, the Born charges and the vibrations at Γ, with the response to a field in r²SCAN", "program": "dft", "known_error": "In our tests on six simple semiconductors and halides, the electrons' coupling lay within 20% of the value that follows from measurements in five (listed by Devreese, arXiv:cond-mat/0004497) and was half of it in CuCl (whose measured phonon we took from memory), and holes, edges of d or f bands and compounds of Pb, Bi or Po weren't tested."}, "notes": ["Spin–orbit coupling is left out. Where an edge is made of the levels of Bi, other than s levels, it can change that carrier's mass severalfold, and the other values change with the mass.", "Masses are in electron masses, at the polar phonons' energy from each band edge, and α is the Fröhlich coupling. The model leaves out short-range forces, which can trap a carrier whatever its α.", "Here k is in the reciprocal vectors of the cell that is given.", "The remaining notes are on the crystal's structure and ground state.", "Without spin–orbit coupling, the gap in r²SCAN+rVV10 of a compound of Pb, Bi or Po can be far wider than the real one, as it is in PbTe and Bi₂Te₃.", "With spin–orbit coupling a gap in r²SCAN+rVV10 is usually too narrow, so it needn't be nearer the real one than the gap without."], "caution": "Some of these results are doubtful; see the notes after them.", "structure": {"cell": {"a": 7.13, "c": 18.655}, "sites": [["Bi", "12c", 0, 0, 0.1493], ["S", "18e", 0.2929, 0, 0.25]], "relaxed_in": "r²SCAN+rVV10", "starting_structure": "a calculated one from the Open Quantum Materials Database"}, "values": {"electron_frohlich_coupling": 0.909, "electron_polaron_binding_meV": 28, "electron_polaron_mass_m_e": 0.36, "hole_frohlich_coupling": 0.894, "hole_polaron_binding_meV": 28, "hole_polaron_mass_m_e": 0.39, "mean_longitudinal_polar_phonon_meV": 30}, "ground_state": {"method": "r²SCAN+rVV10", "program": "dft", "energy_above_hull_meV_per_atom": 62, "magnetic_order": "none"}, "notes_on_the_results": {"notes": ["ε∞ is 11.87 and ε₀ is 78.7, and 1/ε∞ − 1/ε₀, as a mean over directions, is 0.0715. The longitudinal polar modes that screen most lie at about 32 meV.", "Electrons, at a point near k = (0.23, 0.23, 0): the conductivity mass is 0.30, and α uses ⟨√m⟩² = 0.35. Summed over the polar modes, α is 0.91, and with a mean phonon of 30 meV the length √(ħ/2mω) is 18.9 Å. The polaron is bound by 28.0 meV, and its mass is 0.36. With the band's anisotropy, the coupling is taken to add to the polaron's mass as α = 1.10 would in a round band. By direction and band, the masses run from about 0.15 to 0.94 or more, so one mass stands for them only roughly.", "Holes, at a point near k = (0, 0, 0.51): the conductivity mass is 0.33, and α uses ⟨√m⟩² = 0.34. Summed over the polar modes, α is 0.89, and with a mean phonon of 31 meV the length √(ħ/2mω) is 19.1 Å. The polaron is bound by 27.7 meV, and its mass is 0.39.", "With so narrow a calculated gap, ε∞ and a light band's mass can be far off, and the polarons' values with them.", "The remaining notes are on the crystal's structure and ground state.", "The crystal lies 62 meV per atom above another structure of this formula, a measured one (COD 9003474) in space group Pnma."]}, "run_times": {"this_property": ["r²SCAN+rVV10 finite-difference Γ-point phonons with their ground state (10 atoms, 4×4×4 k-mesh): 37 s on 16 vCPUs (Intel Xeon).", "r²SCAN DFPT permittivity and Born charges with their ground state (10 atoms, 4×4×4 k-mesh, 6×6×6 k-mesh for the density and further k-points of its own for the field's response): 25 s on 16 vCPUs (Intel Xeon).", "r²SCAN+rVV10 single point with band energies, 2 runs (10 atoms, 50 k-points): 8 s (bands at 197 k-points) and 10 s (bands at 71 k-points) on 16 vCPUs.", "r²SCAN+rVV10 single point with band energies, 3 runs (10 atoms, 50 k-points): from 7 s (bands at 1 k-point) to 11 s (bands at 11 k-points) on 4 vCPUs (Intel Xeon), summing to 26 s.", "Together these used 23 vCPU-minutes."]}}